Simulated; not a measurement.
{"formula": "CaAg2Au2", "space_group": "I4/mmm", "property": "plasma frequency and Fermi velocity", "method": {"name": "r²SCAN", "program": "The DFT code and BoltzTraP2 26.3.1", "known_error": "In our tests on 28 metals, its plasma frequencies missed the measured ones by 13% in the median and were mostly too high, most of all in the magnets Fe and FeSn, at 1.7 and 2.6 times the measured."}, "notes": ["BoltzTraP2 interpolated the bands from 1183 irreducible k-points. The sums over the Fermi surface are at 300 K, without spin–orbit coupling. The plasma frequency is Drude's, unscreened. All electrons are taken to have one mean free path λ, which isn't calculated. Correlations that make electrons heavier are left out."], "values": {"plasma_frequency_eV": 5.82, "rms_fermi_velocity_1e5_m_per_s": 9.1, "resistivity_times_mean_free_path_1e-16_ohm_m2": 14.1, "lowest_plasma_frequency_eV": 4.68, "highest_plasma_frequency_eV": 7.61, "resistivity_times_mean_free_path_along_best_axis_1e-16_ohm_m2": 8.19, "resistivity_times_mean_free_path_along_worst_axis_1e-16_ohm_m2": 22.1}, "structure": {"cell": {"a": 3.985, "c": 13.405}, "sites": [["Ca", "2a", 0, 0, 0], ["Ag", "4d", 0, 0.5, 0.25], ["Au", "4e", 0, 0, 0.3994]], "relaxed_in": "r²SCAN", "starting_structure": "a calculated one from the Alexandria database"}, "ground_state": {"method": "r²SCAN", "program": "dft", "energy_above_hull_meV_per_atom": 56, "magnetic_order": "none"}, "notes_on_the_results": {"notes": ["The plasma frequency is 4.68 eV in the ab plane and 7.61 along c, with a root mean square of 5.82. On their own k-mesh, these sums have 0.33 states per eV and atom at the Fermi level.", "The resistivity times λ is 22.1 × 10⁻¹⁶ Ω m² in the ab plane and 8.19 along c, with a harmonic mean of 14.1."]}, "run_times": {"this_property": ["r²SCAN single point with band energies, 5 runs (5 atoms, 400 k-points): from 15 s (bands at 87 k-points) to 25 s (bands at 320 k-points) on 4 vCPUs (AMD EPYC), summing to 1.8 min.", "r²SCAN single point with band energies, 2 runs (5 atoms, 400 k-points): 8 s (bands at 525 k-points) and 16 s (bands at 1,183 k-points) on 16 vCPUs (AMD EPYC).", "BoltzTraP2, band interpolation and Boltzmann transport, 4 runs (5 atoms): from 9 s (5 bands, 87 irreducible k-points) to 14 s (5 bands, 1,183 irreducible k-points) on 4 vCPUs (AMD EPYC), summing to 43 s.", "Together these used 16 vCPU-minutes."]}}